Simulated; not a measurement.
{"formula": "Au2SnSb", "space_group": "P4/mmm", "property": "relaxed structure and formation energy", "method": {"name": "r²SCAN", "program": "dft", "known_error": "On compounds other than oxides and halides in our tests, it missed measured formation enthalpies by 0.06 eV per atom and volumes by 1.6% on average. Its competing phases and elements may have used any of our builds. Put on one zero, their energies agreed within 0.13 meV per atom in nine of ten, but about one magnetic run in fifty ended in another state."}, "notes": ["The values with spin–orbit coupling rest on a further run, with no atom moved. All the others leave it out.", "The hull is built from a list of measured and predicted phases of these elements, in the same method. Most of those were relaxed by a learned potential and then loosely by DFT, which in a few left the potential's cell as it was.", "In our tests the cohesive energies of 22 transition metals missed by 0.4 eV per atom on average, and a compound carries its elements' errors in proportion.", "The states at the Fermi level are averaged over about 0.1 eV.", "A label such as Au1 counts that element's sites, in the structure's order.", "The formation energy is relative to fcc Au, grey Sn and rhombohedral Sb.", "r²SCAN puts grey tin, the reference for Sn, about 0.1 eV per atom too far below white tin, the metal (against the real difference in Mehl et al., arXiv:2010.07168). So a metal's formation energy can be about 0.1 eV too high for each Sn atom, as our fit to measured intermetallics also finds, with a wide scatter. That changes its energy above the hull only where elemental Sn is a competing phase."], "values": {"formation_energy_eV_per_atom": -0.057, "energy_above_hull_meV_per_atom": 30, "cohesive_energy_eV_per_atom": 3.22, "band_gap_eV": 0.0, "states_at_fermi_level_per_eV_per_atom": 0.44, "unenhanced_sommerfeld_coefficient_mJ_per_K2_per_mol_of_atoms": 1.03, "density_g_per_cm3": 11.4, "volume_Å3_per_atom": 23.11, "magnetic_order": "none", "formation_energy_with_spin_orbit_eV_per_atom": -0.056, "band_gap_with_spin_orbit_eV": 0.0, "states_at_fermi_level_with_spin_orbit_per_eV_per_atom": 0.45, "dimensions_of_bonding": 3, "is_polar": false, "nearest_neighbours_Å": {"Au–Sb": 2.85, "Au–Sn": 2.85}, "neighbours": {"Au1": "4 Sb at 2.85 Å and 2 Sn at 2.85 Å", "Au2": "4 Sn at 2.85 Å and 2 Sb at 2.85 Å", "Sn": "6 Au at 2.85 Å [octahedron]", "Sb": "6 Au at 2.85 Å [octahedron]"}, "lowest_mixture_of_other_formulas": [{"formula": "AuSn", "space_group": "P6_3/mmc", "share_of_atoms": 0.5, "formation_energy_eV_per_atom": -0.13, "structure_is_from": "the Materials Project"}, {"formula": "AuSb2", "space_group": "Pa-3", "share_of_atoms": 0.375, "formation_energy_eV_per_atom": -0.059, "structure_is_from": "the Materials Project"}, {"formula": "Au", "share_of_atoms": 0.125}], "energy_above_that_mixture_meV_per_atom": 30}, "structure": {"cell": {"a": 4.025, "c": 5.704}, "sites": [["Au", "1a", 0, 0, 0], ["Au", "1d", 0.5, 0.5, 0.5], ["Sn", "1b", 0, 0, 0.5], ["Sb", "1c", 0.5, 0.5, 0]], "relaxed_in": "r²SCAN", "before_relaxation": {"source": "a calculated one from the Alexandria database", "space_group": "Pmc2_1", "cell": {"a": 3.959, "b": 4.22, "c": 11.02}, "sites": [["Au", "2a", 0, 0.1671, 0], ["Au", "2b", 0.5, 0.3383, 0.1965], ["Sn", "2a", 0, 0.1777, 0.7422], ["Sb", "2b", 0.5, 0.3219, 0.4556]]}}, "notes_on_the_results": {"notes": ["DFT reaches this structure both by itself and after a learned potential has taken the relaxation's first steps. No distortion of lower symmetry was looked for, except any that an order of spins or orbitals brings, so the crystal may be unstable against one.", "The crystal's relaxation began in space group Pmc2_1 with 8 atoms in the primitive cell, and ended within 0.03 Å of the higher symmetry of space group P4/mmm.", "Another structure of this formula, one from Alexandria in space group Pm, lies 16 meV per atom above the crystal.", "No lower state came from starting with parallel or opposed spins."]}, "run_times": {"relaxation_and_ground_state": ["The learned potential PET-MAD, first guess at the structure, which DFT may not use (8 atoms): 13 s on 4 vCPUs (Intel Xeon).", "r²SCAN single point, 21 runs: from 7 s (4 atoms, 96 k-points, spin-polarised) to 38 s (8 atoms, 196 k-points, spin-polarised, light settings) on 4 vCPUs (AMD EPYC), summing to 5.9 min.", "r²SCAN single point, 4 runs (16 atoms, 108 k-points, spin-polarised, light settings): 17 to 20 s each on 16 vCPUs (AMD EPYC), summing to 76 s.", "r²SCAN relaxation, 5 runs: from 12 s (4 atoms, 2,268 k-points, 4 steps) to 31 s (8 atoms, 200 k-points, 12 steps) on 16 vCPUs (AMD EPYC), summing to 1.7 min.", "r²SCAN relaxation, 2 runs: 12 s (4 atoms, 392 k-points, 4 steps) and 34 s (8 atoms, 80 k-points, 8 steps) on 4 vCPUs (AMD EPYC).", "r²SCAN single point with band energies (4 atoms, 490 k-points, bands at 205 k-points): 11 s on 4 vCPUs (AMD EPYC).", "r²SCAN single point with density of states (4 atoms, 1,372 k-points): 16 s on 4 vCPUs (AMD EPYC).", "r²SCAN+SOC single point with density of states (4 atoms, 1,372 k-points): 16 s on 16 vCPUs (AMD EPYC).", "Together these used 81 vCPU-minutes."]}}